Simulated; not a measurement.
{"formula": "Nb4GaC2P", "space_group": "P-6m2", "property": "vacancy", "of": {"defect": "P vacancy", "charge": 0}, "method": {"name": "r²SCAN supercell, relaxed in a fixed cell", "program": "dft", "known_error": "In 25 pure metals the vacancy's energy was 0.3 eV from the measured one on average and up to 1.1 eV off; no alloy or metallic compound was checked, and of magnetic compounds only two oxides, whose O vacancies were 0.3 and 0.9 eV too high."}, "notes": ["It is in a supercell of 72 atoms that repeats every 9.7 Å.", "In the compound the chemical potential of P is at most its element's, and wherever it is lower, the vacancy costs less by as much."], "caution": "Some of these results are doubtful; see the notes after them.", "structure": {"cell": {"a": 3.24, "c": 12.399}, "sites": [["Nb", "2g", 0, 0, 0.3598], ["Nb", "2h", "1/3", "2/3", 0.1702], ["Ga", "1a", 0, 0, 0], ["C", "2i", "2/3", "1/3", 0.261], ["P", "1d", "1/3", "2/3", 0.5]], "relaxed_in": "r²SCAN", "starting_structure": "a calculated one from the Open Quantum Materials Database"}, "values": {"formation_energy_with_its_atom_put_in_its_element_eV": 2.76, "the_same_with_no_atom_moved_eV": 3.05, "element_as": "black P (space group Cmce; measured enthalpies usually start from red P or else from white P, which lies higher)", "change_of_net_moment_muB": 0.0}, "ground_state": {"method": "r²SCAN", "program": "dft", "energy_above_hull_meV_per_atom": 15, "magnetic_order": "none"}, "notes_on_the_results": {"notes": ["Relaxing moves the nearest atoms: 6 Nb by 0.04 Å outwards.", "One Ga lies 7.9 Å away, about as far as the supercell reaches, yet its bond to one Ga, which is 7.9 Å from the defect, goes from 3.24 to 3.08 Å. So the distortion may be that of the defect and its copies together, and a lone one's may differ. A learned potential (PET-OMat) gave DFT its first guess, and found no other low minimum by pushing the atoms around this vacancy."]}, "run_times": {"this_property": ["The learned potential PET-OMat, relaxations of a supercell with a vacancy (71 atoms, 1 defect position): 1.7 min on 16 vCPUs (AMD EPYC).", "r²SCAN relaxation in a fixed cell, 2 runs (3×3×3 k-mesh, 5 steps): 33 s (72 atoms) and 36 s (71 atoms) on 16 vCPUs (AMD EPYC).", "r²SCAN single point, 4 runs (71 atoms): from 41 s (3×3×3 k-mesh, spin-polarised) to 73 s (180 k-points) on 16 vCPUs, summing to 3.7 min.", "r²SCAN single point, 2 runs (8 atoms): 6 s (243 k-points) and 20 s (1,620 k-points) on 4 vCPUs.", "Together these used 1.8 vCPU-hours.", "Its runs, timed or not, include those on the perfect crystal, but not any shared ones behind its element's energy."]}}